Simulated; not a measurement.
{"formula": "Y2Fe2CP2", "space_group": "C2/m", "property": "magnetic ordering temperature, exchange couplings and magnons", "method": {"name": "r²SCAN linear response, with a classical Monte Carlo", "program": "The DFT code and UppASD 6.0.2"}, "notes": ["The spins are turned slightly, with all the electrons free to relax, and the energy is mapped on E = −Σ J e·e over pairs of unit vectors, so a positive J favours parallel spins.", "The model leaves out anisotropy, which can hold a collinear order against a small gain.", "The Curie–Weiss temperature is much rougher than an ordering temperature, and can have the wrong sign where couplings compete.", "A coupling's neighbours are the number of such pairs that an atom of its first site has, on average.", "The remaining notes are on the crystal's structure and ground state.", "r²SCAN puts the magnetic metals Cr, Fe and Co too low in energy beside many of their compounds, so one that has been made can seem unstable, most of all where that element is among its competing phases.", "r²SCAN can give a metal moments that are too large, or that the real one lacks, and can choose the wrong order."], "caution": "Some of these results are doubtful; see the notes after them.", "values": {"neel_temperature_K": null, "mean_field_temperature_K": null, "curie_weiss_temperature_K": -395, "model_keeps_the_order": false, "magnon_bandwidth_meV": null, "mean_spins_with_what_they_induce_μB": {"Fe": 1.77}, "chief_couplings": [{"pair": "Fe–Fe", "distance_Å": 2.76, "neighbours": 1, "spins": "parallel", "J_meV": 12.3}, {"pair": "Fe–Fe", "distance_Å": 2.76, "neighbours": 1, "spins": "opposed", "J_meV": 6.2}, {"pair": "Fe–Fe", "distance_Å": 3.61, "neighbours": 1, "spins": "opposed", "J_meV": -162.0}, {"pair": "Fe–Fe", "distance_Å": 3.75, "neighbours": 2, "spins": "opposed", "J_meV": -29.9}, {"pair": "Fe–Fe", "distance_Å": 5.2, "neighbours": 1, "spins": "parallel", "J_meV": 16.8}, {"pair": "Fe–Fe", "distance_Å": 5.2, "neighbours": 1, "spins": "parallel", "J_meV": 0.6}, {"pair": "Fe–Fe", "distance_Å": 5.27, "neighbours": 1, "spins": "parallel", "J_meV": 16.5}, {"pair": "Fe–Fe", "distance_Å": 5.27, "neighbours": 1, "spins": "opposed", "J_meV": 4.5}, {"pair": "Fe–Fe", "distance_Å": 5.64, "neighbours": 2, "spins": "opposed", "J_meV": 9.8}, {"pair": "Fe–Fe", "distance_Å": 5.64, "neighbours": 2, "spins": "parallel", "J_meV": 3.4}]}, "structure": {"cell": {"a": 10.636, "b": 3.751, "c": 6.591, "beta": 125.21}, "sites": [["Y", "4i", 0.4407, 0, 0.697], ["Fe", "4i", 0.1935, 0, 0.0812], ["C", "2a", 0, 0, 0], ["P", "4i", 0.1797, 0, 0.722]], "relaxed_in": "r²SCAN", "starting_structure": "a calculated one, made by putting other elements into a structure from the Materials Project or the Crystallography Open Database and relaxing it with the learned potential PET-OMat"}, "ground_state": {"method": "r²SCAN", "program": "dft", "energy_above_hull_meV_per_atom": 176, "magnetic_order": "antiferromagnetic"}, "notes_on_the_results": {"notes": ["The state that began with all its spins parallel has moments of quite other sizes, and lies 76 meV per spin above this order in r²SCAN, which is far less than in the model. So its spins don't follow the model, and none of these values can be relied on.", "In this calculation it is a metal.", "All of one atom's couplings add up to: Fe +255 meV. In such a sum each counts as positive where it favours this order. The model fades them out between 12 and 24 Å, and each sum is of the faded ones, though the chief couplings are given whole. In the model, parallel spins lie 176 meV per spin above this order, with the structure held.", "Cooled in UppASD, the model ends in a spiral or canted state, 6.9 meV per spin below this order. That gain is 5.2% of the cooled state's energy. In that state the Fe–Fe pairs at 5.64 Å that are parallel in this order have a mean cosine of −0.14, and the Fe–Fe pairs at 6.27 Å that are parallel in this order have a mean cosine of −1.00.", "In a classical Monte Carlo (UppASD) the cooled state orders at 397 K, against 1020 K in mean field. Since that state isn't the collinear order that was calculated, neither of its temperatures is given as a value. Couplings from small turns may not hold so far from the calculated order, so they suggest only that turning some spins would lower it.", "The response is on a k-mesh of 504 points, with a smearing of 0.1 eV.", "A metal's distant couplings converge slowly. In our test on 142 metals of up to 16 atoms, by the force theorem, a k-mesh 1.5 times as fine, with the couplings faded out by 36 Å, changed the mean-field temperature by a median 1%. It changed those stiffnesses and magnon speeds that we would give as values by a median 3%, and one in ten by over 14%, and it reversed the order's stability against small turns in 9 of the metals.", "The remaining notes are on the crystal's structure and ground state.", "In its magnetic order, a distortion shifts atoms by up to 0.01 Å, which is averaged out in the structure that is given."]}, "run_times": {"this_property": ["r²SCAN single point (14 atoms, 80 k-points, spin-polarised, light settings): 10 s on 16 vCPUs (AMD EPYC).", "r²SCAN single point with exchange couplings (14 atoms, 504 k-points, spin-polarised): 24 min on 16 vCPUs (Intel Xeon).", "UppASD, classical Heisenberg Monte Carlo temperature scan with the model's ground state (4 spins and 2,176 couplings per cell, supercells of some thousands of spins): 17 min on 2 vCPUs (AMD EPYC).", "Together these used 7.0 vCPU-hours."]}}